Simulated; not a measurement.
{"formula": "AgGaSe2", "space_group": "I-42d", "property": "large polarons", "method": {"name": "r²SCAN, by Fröhlich's model and Feynman's solution of it, from the band masses, the Born charges and the vibrations at Γ", "program": "dft", "known_error": "In our tests on six simple semiconductors and halides, the electrons' coupling lay within 20% of the value that follows from measurements in five (listed by Devreese, arXiv:cond-mat/0004497) and was half of it in CuCl (whose measured phonon we took from memory), and holes, edges of d or f bands and compounds of Pb, Bi or Po weren't tested."}, "notes": ["Spin–orbit coupling is left out. Where an edge is made of the levels of Se, other than s levels, it can change that carrier's mass severalfold, and the other values change with the mass.", "Masses are in electron masses, at the polar phonons' energy from each band edge, and α is the Fröhlich coupling. The model leaves out short-range forces, which can trap a carrier whatever its α.", "The remaining notes are on the crystal's structure and ground state.", "r²SCAN puts Cu's and Ag's filled d levels too high, so such a compound's gap is typically 0.6 to 1.1 eV too narrow, and can close."], "caution": "Some of these results are doubtful; see the notes after them.", "structure": {"cell": {"a": 6.016, "c": 10.995}, "sites": [["Ag", "4a", 0, 0, 0], ["Ga", "4b", 0, 0, 0.5], ["Se", "8d", 0.2823, 0.25, 0.125]], "relaxed_in": "r²SCAN", "starting_structure": "a measured one from the Crystallography Open Database"}, "values": {"electron_frohlich_coupling": 0.257, "electron_polaron_binding_meV": 6.6, "electron_polaron_mass_m_e": 0.11, "hole_frohlich_coupling": 0.527, "hole_polaron_binding_meV": 13, "hole_polaron_mass_m_e": 0.42, "mean_longitudinal_polar_phonon_meV": 26}, "ground_state": {"method": "r²SCAN", "program": "dft", "energy_above_hull_meV_per_atom": 0, "magnetic_order": "none"}, "notes_on_the_results": {"notes": ["ε∞ is 7.77 and ε₀ is 10.6, and 1/ε∞ − 1/ε₀, as a mean over directions, is 0.0344. The longitudinal polar modes that screen most lie between 16 and 33 meV.", "Electrons, at Γ: the conductivity mass is 0.10, and α uses ⟨√m⟩² = 0.10. Summed over the polar modes, α is 0.26, and with a mean phonon of 26 meV the length √(ħ/2mω) is 38.6 Å. The polaron is bound by 6.6 meV, and its mass is 0.11.", "Holes, at Γ: the conductivity mass is 0.37, and α uses ⟨√m⟩² = 0.42. Summed over the polar modes, α is 0.53, and with a mean phonon of 25 meV the length √(ħ/2mω) is 19.0 Å. The polaron is bound by 13.5 meV, and its mass is 0.42. With the band's anisotropy, the coupling adds to the polaron's mass, to first order, as α = 0.73 would in a round band. By direction and band, the masses run from about 0.11 to 0.96 or more, so one mass stands for them only roughly.", "Each band within 0.12 eV of an edge is calculated out to 0.4 Å⁻¹ from it, and interpolated smoothly between the calculated directions. The conductivity mass is from the carriers' mean squared speed in those bands, by Boltzmann's weights. Their kT is set to two fifths of the phonons' energy, so that a parabolic band's current would be carried at that energy.", "For the coupling and the range of masses, a band is taken as a parabola in each direction, which understates α and the polaron's mass where it flattens further out. Where it doesn't reach the phonons' energy, the parabola is fitted where it comes nearest to that, and is rough. In the coupling, a split-off band counts by its Boltzmann factor at 300 K, or is left out if it's over 0.04 eV away and flat in some direction. A polaron's mass is the conductivity mass times the factor that Feynman's whole solution gives for the ellipsoid that best fits its band.", "With so narrow a calculated gap, ε∞ and a light band's mass can be far off, and the polarons' values with them."]}, "run_times": {"this_property": ["r²SCAN DFPT Γ-point phonons, permittivity and Born charges with their ground state (8 atoms, 5×5×5 k-mesh, 10×10×10 k-mesh for the field's response in a reduced basis): 6.1 min on 16 vCPUs (AMD EPYC).", "r²SCAN single point with band energies, 2 runs (8 atoms, 5×5×5 k-mesh): 27 s (bands at 49 k-points) and 3.7 min (bands at 169 k-points) on 4 vCPUs.", "Together these used 1.9 vCPU-hours."]}}